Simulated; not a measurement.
{"formula": "CaLa2Pt4Ge3", "space_group": "P-4m2", "property": "plasma frequency and Fermi velocity", "method": {"name": "r²SCAN", "program": "The DFT code and BoltzTraP2 26.3.1", "known_error": "In our tests on 28 metals, its plasma frequencies missed the measured ones by 13% in the median and were mostly too high, most of all in the magnets Fe and FeSn, at 1.7 and 2.6 times the measured."}, "notes": ["BoltzTraP2 interpolated the bands from 252 irreducible k-points. The sums over the Fermi surface are at 300 K, without spin–orbit coupling. The plasma frequency is Drude's, unscreened. All electrons are taken to have one mean free path λ, which isn't calculated. Correlations that make electrons heavier are left out."], "values": {"plasma_frequency_eV": 3.62, "rms_fermi_velocity_1e5_m_per_s": 4.34, "resistivity_times_mean_free_path_1e-16_ohm_m2": 17.3, "lowest_plasma_frequency_eV": 3.13, "highest_plasma_frequency_eV": 3.84, "resistivity_times_mean_free_path_along_best_axis_1e-16_ohm_m2": 15.1, "resistivity_times_mean_free_path_along_worst_axis_1e-16_ohm_m2": 24.5}, "structure": {"cell": {"a": 4.36, "c": 10.923}, "sites": [["Ca", "1a", 0, 0, 0], ["La", "2g", 0, 0.5, 0.2706], ["Pt", "1c", 0.5, 0.5, 0.5], ["Pt", "1d", 0, 0, 0.5], ["Pt", "2g", 0, 0.5, 0.8446], ["Ge", "1b", 0.5, 0.5, 0], ["Ge", "2g", 0, 0.5, 0.6204]], "relaxed_in": "r²SCAN", "starting_structure": "a calculated one from the Alexandria database"}, "ground_state": {"method": "r²SCAN", "program": "dft", "energy_above_hull_meV_per_atom": 113, "magnetic_order": "none"}, "notes_on_the_results": {"notes": ["The plasma frequency is 3.84 eV in the ab plane and 3.13 along c, with a root mean square of 3.62. On their own k-mesh, these sums have 0.55 states per eV and atom at the Fermi level.", "The resistivity times λ is 15.1 × 10⁻¹⁶ Ω m² in the ab plane and 24.5 along c, with a harmonic mean of 17.3."]}, "run_times": {"this_property": ["r²SCAN single point with band energies (10 atoms, 256 k-points, bands at 50 k-points): 51 s on 4 vCPUs (Intel Xeon).", "r²SCAN single point with band energies, 4 runs (10 atoms, 256 k-points): from 18 s (bands at 105 k-points) to 55 s (bands at 320 k-points) on 16 vCPUs (Intel Xeon), summing to 2.5 min.", "BoltzTraP2, band interpolation and Boltzmann transport, 3 runs (10 atoms): from 3 s (6 bands, 50 irreducible k-points) to 3 s (7 bands, 252 irreducible k-points) on 4 vCPUs (Intel Xeon), summing to 9 s.", "Together these used 45 vCPU-minutes."]}}